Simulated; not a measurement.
{"step": "W(C6H6)2* → W(cyclo[CCHCHCHCHCH])(C6H6)* + H*", "abbreviations": {"C6H6": "benzene, C6H6"}, "face": "W(110)", "about": "Part of a network of reactions for the thermal atomic layer deposition of W on itself. The slab was cut from the crystal at rev-vdW-DF2's lattice (a = 3.172 Å), and is 6.7 Å thick, with its lowest 50% of atoms held. In rev-vdW-DF2's tests of this slab with Cl, CO and an adatom, a finer k-mesh than the energies' moved an energy of adsorption by up to 0.04 eV (2.1%), a wider cell (where the site was the same) by 0.010 eV (0.5%), and more held layers by 0.02 eV (0.8%), where the percentages are of those energies' mean size.", "method": "Plane-wave PAW DFT in our DFT code. rev-vdW-DF2 made the structures and vibrations, from starts that learned potentials proposed, and r²SCAN+rVV10, optB88-vdW and RPBE are single points on those structures. optB88-vdW is close kin to rev-vdW-DF2, so their agreement shows little, and RPBE has no dispersion, so it binds large fragments too weakly. A star marks what is adsorbed. Each fragment is alone in its cell on a clean face, where a film that grows is crowded and rough. Energies are electronic, with no zero-point energy unless they say so. The slab is W100, with its lowest 50 atoms held, in a cell of 1.78 nm² by 27.5 Å, with a dipole correction. Its k-mesh is 2×2 shifted for structures and 3×3 shifted for energies, which are extrapolated from a Gaussian smearing of 0.2 eV. Each energy had a search for lower electronic states. rev-vdW-DF2's also tested for a magnet, and the other methods have spin only where it found one. Wavenumbers are with the slab held still, so by the reduced mass the stretch of a bond to one of its atoms is too low, by up to about half where that atom is much the lighter. Reactants and products are each at their lowest found, and apart, from runs that aren't among those timed here. For a metal complex that any cycle doses, a whole silane, H2, O2, O3 and N2O, that is only among the forms in which it lands from the gas. Free molecules and solids were relaxed in rev-vdW-DF2 too, in cells and meshes of their own, and each method has one cutoff for them and the slab. Atoms count as bonded within 1.22 times the sum of their covalent radii plus 0.1 Å, and hollows of different stacking aren't told apart.", "search": "The learned potential PET-MAD began 18 scans and 40 guesses with the bonds half made, and refined the lowest, which it also tried at 24 other places. Another learned potential climbed from 32 copies of the lowest tops. DFT tried 4 of the lowest paths, and a lower one may exist. Moves between sites and conformers are taken to be faster than the step. One calculator jumped between all these structures, which is the likely cause of any warning on its trajectory's energy.", "known_errors": ["Against 15 barriers of small molecules on Ru, Rh, Ir and NiAl, derived from measurements (three are those of functionals that match molecular beams, one of them RPBE), the mean absolute error was 0.41 eV (46% of the mean size) in rev-vdW-DF2, 0.50 (55%) in r²SCAN+rVV10, 0.35 (39%) in optB88-vdW and 0.16 (18%) in RPBE. On average rev-vdW-DF2 put the 7 from the gas 0.56 eV (77%) too low, the 5 splittings on the surface 0.29 eV (31%) too low and the 3 recombinations 0.28 eV (22%) too high. In rev-vdW-DF2, 29 differences between them of over 0.2 eV (0.87 on average) were 58% off, and 86% had the right sign. So rev-vdW-DF2 missed our pass mark (0.2 eV and 25%, with differences under 50% off and 85% right in sign). RPBE met it. Trends between faces are barely tested. No measured case had a halogen, a precursor or a large ligand, or was on Mo or a silicide.", "In all 26 whole reactions that were checked against tabulated enthalpies (of metal halides, carbonyls and RuO₄), all four methods put the way from the gaseous precursor to the film too far uphill, by a mean 1.6 to 1.9 eV a molecule (47% to 57% of the mean size). Their spread doesn't show this error, and how it's shared among the steps is unknown.", "A random 162 steps were searched again on PET-MAD alone, about three times as hard and from another seed. In rev-vdW-DF2 its top was over 0.1 eV lower (about 14% of a typical barrier) in 24, and that much higher in 11. Only 10 of the lower ones were converged saddles that lead to the products, and those were at most 0.5 eV lower.", "As a test of the program alone, VASP made r²SCAN+rVV10 single points on the same structures for 1099 steps of smaller fragments without spin. Its barriers differed from our DFT code's by a mean 0.004 eV (0.6% of their mean size), and by at most 0.03."], "outcome": "The top is a saddle that was converged on DFT's forces, with a negative curvature along its mode. DFT relaxations from its two sides gave the structures before and after it. Those could stop at 0.05 eV/Å, so either may be a shelf and no true minimum.", "top_above_the_reactants_eV": {"rev-vdW-DF2": 0.62, "r²SCAN+rVV10": 0.58, "optB88-vdW": 0.68, "RPBE": 0.66, "range": "0.10 eV, 16% of their mean size (0.10 eV without RPBE)"}, "top_above_the_free_molecule_eV": {"rev-vdW-DF2": -1.26, "r²SCAN+rVV10": -1.62, "optB88-vdW": -1.0, "RPBE": 0.62, "range": "2.24 eV, 199% of their mean size (0.62 eV without RPBE)", "signs": "differ, but only by RPBE's"}, "reaction_energy_eV": {"rev-vdW-DF2": -4.67, "r²SCAN+rVV10": -5.17, "optB88-vdW": -4.54, "RPBE": -3.76, "range": "1.41 eV, 31% of their mean size (0.63 eV without RPBE)", "signs": "agree"}, "rates": {"about": "By transition-state theory, at kT/h over the highest in free energy of the top and the two sides, with no tunnelling, diffusion or count of equivalent paths. Where two fragments meet, a constant is per site, and is to be multiplied by both coverages. The adsorbate's atoms vibrate harmonically on a rigid slab, with imaginary modes and those under 50 cm⁻¹ raised to that, which understates the entropy of what is loosely bound.", "°C": [200, 300, 400], "forward": {"rev-vdW-DF2_zero_point_change_to_the_top_eV": -0.15, "rev-vdW-DF2_prefactor_over_the_top_at_300_°C_per_s": "2.3e+12", "log10_rate_constant_per_s": {"rev-vdW-DF2": [7.3, 8.2, 8.9], "r²SCAN+rVV10": [7.7, 8.6, 9.2], "optB88-vdW": [6.7, 7.7, 8.4], "RPBE": [7.0, 7.9, 8.6], "range": [1.0, 0.9, 0.8], "range_without_RPBE": [1.0, 0.9, 0.8]}}, "backward": {"rev-vdW-DF2_zero_point_change_to_the_top_eV": -0.02, "rev-vdW-DF2_prefactor_over_the_top_at_300_°C_per_s": "2.1e+14", "log10_rate_constant_per_s": {"rev-vdW-DF2": [-41.9, -32.0, -25.1], "r²SCAN+rVV10": [-46.8, -36.1, -28.5], "optB88-vdW": [-41.2, -31.4, -24.6], "RPBE": [-32.6, -24.4, -18.6], "range": [14.2, 11.7, 9.9], "range_without_RPBE": [5.6, 4.7, 3.9]}}, "from_the_gas": {"about": "Of an ideal gas that is trapped at every collision, and then either leaves or takes this step, on 15 sites a nm².", "collisions_per_site_and_s_at_10_Pa": [4400.0, 4000.0, 3700.0], "log10_chance_per_collision": {"rev-vdW-DF2": [0.0, 0.0, 0.0], "r²SCAN+rVV10": [0.0, 0.0, 0.0], "optB88-vdW": [0.0, 0.0, 0.0], "RPBE": [-8.5, -7.6, -6.9], "range": [8.5, 7.6, 6.9], "range_without_RPBE": [0.0, 0.0, 0.0]}}}, "in_rev-vdW-DF2": {"apart": {"W(C6H6)2*": "C to 1 W (×5); C to 3 W", "W(cyclo[CCHCHCHCHCH])(C6H6)*": "W to 4 W; C to 1 W (×5); C to 2 W (×4); C to 3 W", "H*": "H to 3 W"}, "along_the_path": {"before": {"eV_against_the_top_on_the_structures_mesh": -0.65, "parting_C18–H19_Å": 1.09, "bonded": "C to 1 W (×3); C to 3 W; C to 2 W"}, "top": {"eV_against_the_top_on_the_structures_mesh": 0.0, "parting_C18–H19_Å": 1.58, "bonded": "C to 1 W (×3); C to 3 W; H to 1 W; H to 2 W; C to 2 W"}, "after": {"eV_against_the_top_on_the_structures_mesh": -0.83, "parting_C18–H19_Å": 3.75, "bonded": "C to 1 W (×3); C to 3 W; H to 1 W; H to 3 W; C to 2 W"}}, "at_the_top": {"bonds_to_the_slab_Å": {"C14–W(s)": [2.33], "C16–W(s)": [2.38, 2.45, 2.5], "H17–W(s)": [2.14], "C18–W(s)": [2.12], "H19–W(s)": [1.9, 2.15], "C20–W(s)": [2.38, 2.55], "C22–W(s)": [2.36]}, "own_bonds_Å": {"W1–C2": 2.24, "W1–C4": 2.31, "C2–C4": 1.42, "W1–C6": 2.23, "C4–C6": 1.42, "W1–C8": 2.24, "C6–C8": 1.45, "W1–C10": 2.33, "C8–C10": 1.42, "W1–C12": 2.21, "C2–C12": 1.45, "C10–C12": 1.43, "W1–C14": 2.36, "W1–C16": 2.48, "C14–C16": 1.51, "W1–C18": 2.04, "C16–C18": 1.53, "W1–C20": 2.41, "C18–C20": 1.52, "W1–C22": 2.4, "C20–C22": 1.49, "W1–C24": 2.24, "C14–C24": 1.45, "C22–C24": 1.45}, "bader_charge_e": -0.98, "bader_charges_e": {"W1": 1.42, "C2": -0.16, "C4": -0.1, "C6": -0.17, "C8": -0.16, "C10": -0.1, "C12": -0.17, "C14": -0.31, "C16": -0.39, "C18": -0.54, "C20": -0.31, "C22": -0.27, "C24": -0.19}, "work_function_eV": {"clean": 5.04, "with_it": 3.94}, "d_band_centre_of_the_bonded_atoms_when_clean_eV": 0.01, "largest_move_of_a_slab_atom_Å": 0.12, "wavenumbers_cm-1": "1000i 34 40 61 73 90 107 152 169 241 266 290 297 313 331 345 364 383 438 447 509 518 580 588 597 603 701 721 745 777 789 794 805 814 823 837 852 876 887 911 947 951 955 983 1000 1002 1021 1080 1095 1098 1113 1118 1131 1190 1276 1296 1327 1346 1347 1363 1397 1407 1417 1456 2534 2859 3074 3082 3085 3088 3091 3105 3108 3116 3119", "structure_Å": "W1 0.00 0.00 3.99; C2 1.21 0.95 5.62; H3 2.18 1.45 5.55; C4 0.01 1.70 5.55; H5 0.06 2.76 5.31; C6 -1.25 1.05 5.51; H7 -2.17 1.62 5.35; C8 -1.32 -0.38 5.76; H9 -2.29 -0.88 5.80; C10 -0.13 -1.10 6.05; H11 -0.18 -2.18 6.21; C12 1.14 -0.48 5.83; H13 2.06 -1.06 5.92; C14 -1.28 -1.13 2.37; H15 -2.24 -1.49 2.75; C16 -1.16 0.26 1.81; H17 -2.04 0.92 2.08; C18 0.15 0.96 2.20; H19 0.21 2.37 1.49; C20 1.39 0.11 2.03; H21 2.35 0.58 2.32; C22 1.25 -1.32 2.43; H23 2.11 -1.84 2.85; C24 -0.07 -1.84 2.72; H25 -0.16 -2.87 3.08; W(s) -1.46 -1.51 0.08; W(s) -2.43 1.12 -0.01; W(s) 0.39 1.09 0.10; W(s) -0.54 3.71 -0.01; W(s) 1.38 -1.54 0.08"}}, "notes": ["W(C6H6)2* is taken as it lands from the gas, with no full bond from its W to the slab. A form with one may be much lower, and may be the one in which it lands on another face.", "Whatever has over nine atoms other than H is in a wider cell than the rest. Each energy is taken against its own cell's clean slab."], "doubts": ["Some of these results are doubtful; see the notes after them."], "notes_on_the_results": {"doubts": ["W(cyclo[CCHCHCHCHCH])(C6H6)* has a ring that lies on the slab, and holds its W by only one carbon, so it's well on the way to splitting."]}, "run_times": ["a search for a fragment's poses with the learned potential PET-MAD (125 atoms): 1,020 s on 16 vCPUs (AMD EPYC).", "a search for a step's saddles with the learned potential PET-MAD (125 atoms): 951 s on 16 vCPUs (AMD EPYC).", "rev-vdW-DF2 search for a saddle and its ends in our DFT code, with the learned potential PET-MAD choosing the steps, 2 runs (125 atoms): 2,449 to 7,956 s each on 16 vCPUs (AMD EPYC, Intel Xeon).", "rev-vdW-DF2 relaxation of a slab in our DFT code (100 atoms): 89 s on 16 vCPUs (AMD EPYC).", "rev-vdW-DF2 single point on a slab in our DFT code, with a search for lower electronic states, 2 runs (100 atoms): 181 to 1,308 s each on 16 vCPUs (AMD EPYC, Intel Xeon).", "r²SCAN+rVV10 single point on a slab in our DFT code, with a search for lower electronic states, 2 runs (100 to 125 atoms): 720 to 1,417 s each on 16 vCPUs (Intel Xeon).", "optB88-vdW single point on a slab in our DFT code, with a search for lower electronic states, 2 runs (100 to 125 atoms): 236 to 369 s each on 16 vCPUs (AMD EPYC, Intel Xeon).", "RPBE single point on a slab in our DFT code, with a search for lower electronic states, 2 runs (100 to 125 atoms): 161 to 495 s each on 16 vCPUs (Intel Xeon).", "searches for saddles and their ends with a learned potential, and not DFT (125 atoms): 21 s on one shared H100.", "a run of our DFT code that needed more memory (125 atoms): 403 s on 16 vCPUs (AMD EPYC).", "rev-vdW-DF2 single point on a slab in our DFT code, with a search for lower electronic states (125 atoms): 385 s on 32 vCPUs (AMD EPYC).", "rev-vdW-DF2 force constants of an adsorbate by finite differences in our DFT code, 5 runs (125 atoms): 1,488 to 2,200 s each on 16 vCPUs (AMD EPYC, Intel Xeon)."]}